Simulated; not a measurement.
{"formula": "Rb4AgBr5", "space_group": "I4", "property": "relaxed structure and formation energy", "method": {"name": "r²SCAN+rVV10", "program": "dft"}, "notes": ["A learned potential took the relaxation's first steps, and DFT finished it. No distortion of lower symmetry was looked for, except any that an order of spins or orbitals brings, so the crystal may be unstable against one.", "The hull is built from a list of measured and predicted phases of these elements, in the same method. Most of those were relaxed by a learned potential and then loosely by DFT, which in a few left the potential's cell as it was.", "In our tests the cohesive energies of 22 transition metals missed by 0.4 eV per atom on average, and a compound carries its elements' errors in proportion.", "A label such as Br1 counts that element's sites, in the structure's order.", "The formation energy is relative to bcc Rb, fcc Ag and solid Br₂.", "Our list of phases has no other structure of this formula, so none was compared.", "r²SCAN+rVV10 puts Cu's and Ag's filled d levels too high, so such a compound's gap is typically 1 to 2 eV too narrow, and can close."], "values": {"formation_energy_eV_per_atom": -1.629, "energy_above_hull_meV_per_atom": 54, "cohesive_energy_eV_per_atom": 3.02, "band_gap_eV": 3.32, "gap_is_direct": true, "least_direct_gap_eV": 3.32, "density_g_per_cm3": 3.87, "volume_Å3_per_atom": 36.47, "magnetic_order": "none", "dimensions_of_bonding": 3, "is_polar": true, "nearest_neighbours_Å": {"Ag–Br": 2.78, "Rb–Br": 3.27}, "neighbours": {"Rb": "6 Br at 3.27 to 3.54 Å [RbBr₆ octahedron, angles 76 to 97°]", "Ag": "5 Br (1 at 2.78 and 4 at 2.95 Å) [AgBr₅ square pyramid]", "Br1": "1 Ag at 2.78 Å and 4 Rb at 3.27 Å", "Br2": "1 Ag at 2.95 Å and 5 Rb at 3.35 to 3.54 Å"}, "lowest_mixture_of_other_formulas": [{"formula": "Rb2AgBr3", "space_group": "Pnma", "share_of_atoms": 0.6, "formation_energy_eV_per_atom": -1.481, "structure_is_from": "the Materials Project"}, {"formula": "RbBr", "space_group": "Pm-3m", "share_of_atoms": 0.4, "formation_energy_eV_per_atom": -1.985, "structure_is_from": "the Materials Project"}], "energy_above_that_mixture_meV_per_atom": 54}, "structure": {"cell": {"a": 10.385, "c": 6.763}, "sites": [["Rb", "8c", 0.0904, 0.3004, 0], ["Ag", "2a", 0, 0, 0.4443], ["Br", "2a", 0, 0, 0.0336], ["Br", "8c", 0.0901, 0.2671, 0.5015]], "relaxed_in": "r²SCAN+rVV10", "before_relaxation": {"source": "a calculated one from the Alexandria database", "space_group": "I4", "cell": {"a": 10.633, "c": 6.989}, "sites": [["Rb", "8c", 0.0942, 0.298, 0], ["Ag", "2a", 0, 0, 0.4391], ["Br", "2a", 0, 0, 0.0444], ["Br", "8c", 0.0876, 0.2688, 0.5022]]}}, "notes_on_the_results": {"notes": ["The RbBr in the mixture lies 3 meV per atom below its usual form, which is in space group Fm-3m (COD 9009737).", "The relaxed crystal is itself among the listed phases, one from Alexandria.", "No moments survive from a start with parallel spins.", "The band gap is direct, at Γ. The valence bands are as high at the zone-boundary point k = (0.5, 0.5, 0.5), to within 0.01 eV. Here k is in the reciprocal axes of the conventional cell."], "on_the_method": {"known_error": "On compounds with a large volume per atom in our tests, it missed measured formation enthalpies by 0.06 eV per atom and volumes by 1.7% on average. Its competing phases and elements may have used any of our builds. Put on one zero, their energies agreed within 0.13 meV per atom in nine of ten, but about one magnetic run in fifty ended in another state."}}, "run_times": {"relaxation_and_ground_state": ["The learned potential PET-MAD, first guess at the structure, which DFT may not use (10 atoms): 10 s on 4 vCPUs (AMD EPYC).", "r²SCAN+rVV10 single point (10 atoms, 32 k-points, spin-polarised): 27 s on 4 vCPUs (Intel Xeon).", "r²SCAN+rVV10 relaxation (10 atoms, 32 k-points, 6 steps): 43 s on 4 vCPUs (Intel Xeon).", "r²SCAN+rVV10 relaxation (10 atoms, 108 k-points, 2 steps): 4 s on 16 vCPUs (AMD EPYC).", "r²SCAN+rVV10 single point with band energies (10 atoms, 32 k-points, bands at 37 k-points): 10 s on 16 vCPUs (Intel Xeon).", "r²SCAN+rVV10 single point with band energies (10 atoms, 32 k-points, bands at 29 k-points): 13 s on 4 vCPUs (Intel Xeon).", "Together these used 9.9 vCPU-minutes."]}}